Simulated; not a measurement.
{"compound": "Os(C9H5F3N3)2(CO)2", "formula": "C20H10F6N6O2Os", "g_per_mol": 670.6, "ligands_with_charges_guessed_from_their_bond_lengths": {"C9H5F3N3": "FC(F)(F)c1cc(-c2ccccn2)[n-]n1, bound by 2 N", "CO": "[C-]#[O+], bound by 1 C"}, "crystal": "The start is a measured structure (at 295 K, Wu et al., 2003, doi:10.1021/om034037e; COD 4062381). Some of its sites were disordered, and only one of each was kept. As it's used here, it's in P2/c and is made of molecules, with 4 C20H10F6N6O2Os in a primitive cell.", "method": "Plane-wave PAW DFT in VASP 6.6.1, at 520 eV, without spin–orbit coupling. rev-vdW-DF2 relaxed the crystal, with its cell and in its starting symmetry unless a mode at Γ proved clearly unstable, and the free molecule. r²SCAN-D4, r²SCAN+rVV10 and, in all but the dearest crystals, PBE0-D4 are single points on those structures. The compound is taken to stay this crystal and to evaporate whole: melting, other crystal forms, the loss of a ligand and decomposition weren't calculated, so a value doesn't show that it can be sublimed. Each molecule is in a cube that keeps it over 9 Å from its images, with a dipole correction. The crystal's k-mesh is 2×2×2 for its energies, in a primitive cell of 12.7×13.2×13.4 Å, and repeats over at least 10.5 Å for its relaxation. PBE0's exact exchange is cut off at 7 Å in both phases. No larger or smaller molecule was tried in the vapour. Every method shares rev-vdW-DF2's harmonic vibrations. The crystal has no thermal expansion or disorder, which overstates the entropy of sublimation and the pressure. The gas is ideal, with one conformer and any mirror image. Above its melting point the real pressure is the liquid's, which is lower. The vibrations come from finite differences, of 0.007 Å in the gas and 0.007 Å in the crystal, in a cell of 180 atoms at one k-point, with Phonopy and no dipole–dipole correction. Imaginary modes count as real, and none as under 8 cm⁻¹. By our own approximation, each group that can turn has a weak further spring, so that its entropy tends to a free rotor's and doesn't grow without limit.", "known_errors": ["In a check against measurements, rev-vdW-DF2 met our marks for enthalpies and temperatures, but missed our mark for changes between like compounds. They're mostly halides, carbonyls, cyclopentadienyls and β-diketonates, with no amide or alkoxide. Some vibrations, single points and gases' shapes were redone after its first scores.", "On 69 measured crystals the enthalpy's mean error was 13% in rev-vdW-DF2, 13% in r²SCAN-D4, 19% in r²SCAN+rVV10 and 11% in PBE0-D4, with biases of +8%, +3%, +17% and +3%. Part of that is the measurements', as two of one compound differ by 13% on average, in the 39 that have several. In rev-vdW-DF2 the change between 92 like pairs was off by 14 kJ/mol (81% of its mean size), with the right sign in 40 of the 53 changes of 10 kJ/mol or more.", "On 29, the kelvins at which a measured pressure is reached were off by 8%, 12%, 8% and 12%, in that order of methods, and the pressures by a mean 1.0, 1.6, 1.0 and 1.7 powers of ten. For the 16 metal-organics, hypothetical packings included, log10 of the calculated pressure over the measured one averaged +1.2, +1.9, +0.1 and +2.4, and 9 M(acac)3's entropies of sublimation were 12 to 20% too high, which r²SCAN+rVV10's high enthalpies offset.", "Hypothetical packings were off by 24% in 25 enthalpies and 15% in 6 temperatures, in rev-vdW-DF2. The worst temperature, ZrBr4's, was off by -44%.", "A second DFT program, our DFT code, repeated 44 early crystals' static energies on the same structures. It differed by a mean 1.5% in r²SCAN+rVV10, but was always lower in rev-vdW-DF2: by 4 to 7% for compounds with carbon, and by up to 18% for halides.", "In small crystals, 680 eV (six tested) or finer grids (five) moved the static energies by 0.6% at most. Another 3 Å on the least vacuum and the mesh's least repeat (eleven) moved them by up to 0.3%, or 2% in SbI3. A larger cell for the vibrations moved six crystals' entropies by up to 1.6%, and their lowest optical modes by up to 7%, but in 39 whose first cell had forces of over 0.04 eV/Å it moved the entropy by up to 6%, and in 17 of those a low mode by 10 to 58%. ", "For a random 30 early molecules of over 35 atoms, a longer search of the gas's shapes, from another seed, gained at most 0.6 kJ/mol (0.3% of the static energy). "], "spin": {"net_unpaired_electrons": "0", "about": "No other spin of the crystal's own molecule was calculated."}, "sublimation": [{"change": "Os(C9H5F3N3)2(CO)2, crystal → Os(C9H5F3N3)2(CO)2, gas", "static_energy_kJ_per_mol": {"rev-vdW-DF2": 157.7, "r²SCAN-D4": 155.6, "r²SCAN+rVV10": 173.2, "PBE0-D4": 157.9, "range": "17.6 kJ/mol, 11% of their mean size"}, "enthalpy_at_298_K_kJ_per_mol": {"rev-vdW-DF2": 152.9, "r²SCAN-D4": 150.8, "r²SCAN+rVV10": 168.4, "PBE0-D4": 153.1, "range": "17.6 kJ/mol, 11% of their mean size"}, "entropy_at_298_K_and_1_bar_J_per_mol_K": 252, "zero_point_change_kJ_per_mol": -3.3}], "vapour_pressure_over_the_crystal": {"°C": [25, 175, 225, 275], "log10_Pa": {"r²SCAN-D4": [-8.3, 0.5, 2.2, 3.6], "r²SCAN+rVV10": [-11.4, -1.5, 0.4], "PBE0-D4": [0.2]}, "K_at_which_it_is_133_Pa_(1_Torr)": {"rev-vdW-DF2": 502, "r²SCAN-D4": 495, "r²SCAN+rVV10": 554, "PBE0-D4": 502, "range": "59 K, 11% of their mean size"}}, "parts_of_the_first_static_energy_kJ_per_mol": {"parting_the_rigid_molecules_in_rev-vdW-DF2": 179.9, "their_relaxing_in_the_gas_in_rev-vdW-DF2": -22.1, "the_D4_term_of_r²SCAN-D4": 93.2, "the_D4_term_of_PBE0-D4": 153.6}, "in_rev-vdW-DF2": {"mean_bonds_Å": {"measured": {"Os–C": 1.884, "Os–N": 2.095}, "relaxed_crystal": {"Os–C": 1.889, "Os–N": 2.109}, "gas": {"Os–C": 1.898, "Os–N": 2.096}}, "crystal": {"density_g_per_cm3": 2.092, "short_contacts_between_molecules_Å": {"N···H": 2.25, "O···H": 2.23, "O···N": 2.88, "Os···F": 4.2}, "lowest_optical_modes_at_Γ_cm-1": "14i 7i 11 18 18 19 20 20 20 24 24 25", "space_group": "P2/c", "hall_symbol": "-P 2yc", "cell_Å_and_degrees": [13.247, 13.441, 12.67, 90.0, 109.283, 90.0], "fractional_sites": "Os 0.5000 0.9730 0.2500; Os 0.0000 0.5680 0.2500; F 0.2516 0.6356 0.8790; F 0.4259 0.6133 0.9451; F 0.3593 0.7358 0.8288; F 0.1102 0.9352 0.5988; F 0.0974 0.8081 0.7023; F 0.9540 0.8638 0.5711; O 0.4095 0.1414 0.0838; O 0.0553 0.4134 0.4370; N 0.4394 0.8077 0.0608; N 0.4184 0.8590 0.1415; N 0.3579 0.9572 0.2899; N 0.0030 0.7343 0.4287; N 0.0520 0.6801 0.3717; N 0.1641 0.5822 0.2691; C 0.4410 0.0752 0.1453; C 0.1628 0.9301 0.3251; C 0.2366 0.9999 0.3875; C 0.1878 0.8738 0.2452; C 0.2728 0.7647 0.0641; C 0.3195 0.8356 0.1466; C 0.3329 0.0113 0.3677; C 0.2860 0.8883 0.2286; C 0.3513 0.7505 0.0136; C 0.3469 0.6850 0.9179; C 0.0334 0.4707 0.3639; C 0.3824 0.6092 0.3112; C 0.3222 0.5498 0.2223; C 0.3324 0.6550 0.3789; C 0.1841 0.7492 0.5115; C 0.1610 0.6880 0.4175; C 0.2136 0.5380 0.2039; C 0.2228 0.6405 0.3568; C 0.0827 0.7763 0.5135; C 0.0602 0.8445 0.5952; H 0.0861 0.9204 0.3387; H 0.2200 0.0460 0.4506; H 0.1318 0.8194 0.1929; H 0.1943 0.7305 0.0437; H 0.3920 0.0656 0.4144; H 0.4678 0.6211 0.3281; H 0.3579 0.5123 0.1667; H 0.3771 0.7039 0.4471; H 0.2615 0.7724 0.5677; H 0.1639 0.4919 0.1357"}, "gas": {"Os(C9H5F3N3)2(CO)2": {"search": "The learned potential OrbMol-v2 relaxed 24 shaken starts, with any groups turned, and no other isomer tried. DFT relaxed the shape that it has in the crystal's start, and the potential's lowest. They ended within 0.3 kJ/mol.", "ligand_atoms_at_bonding_distance": "Os has 2 C and 4 N", "dipole_D": 4.37, "symmetry_within_0.3_Å": {"symmetry_number": 2, "is_chiral": true}, "lowest_modes_cm-1": "11 14 15 28 30 46 64 65 70 74 83 90", "structure_Å": "Os -0.477 -1.336 0.005; F -1.392 4.491 2.834; F 0.505 3.478 3.309; F -1.350 2.830 4.276; F 3.914 2.576 -2.860; F 1.803 2.990 -3.332; F 2.826 1.308 -4.291; O -2.595 -2.849 1.620; O 0.202 -3.859 -1.595; N -0.545 1.080 1.999; N 1.101 0.478 -2.005; N -0.957 0.493 0.879; N 1.051 -0.230 -0.880; N -1.821 -0.500 -1.389; N 1.096 -1.531 1.396; C -1.798 -2.272 0.996; C -0.049 -2.903 -0.977; C -3.372 0.902 -3.233; C 3.188 -1.415 3.235; C -2.975 -0.414 -3.489; C 2.049 -2.181 3.498; C -2.985 1.503 -2.046; C 3.267 -0.714 2.043; C -1.844 2.543 0.811; C 3.035 0.796 -0.823; C -1.736 1.327 0.126; C 2.183 -0.073 -0.131; C -2.203 -1.076 -2.548; C 1.030 -2.211 2.560; C -2.205 0.792 -1.125; C 2.211 -0.775 1.125; C -1.083 2.325 1.965; C 2.306 1.102 -1.978; C -0.829 3.268 3.087; C 2.704 1.985 -3.107; H -3.973 1.451 -3.959; H 4.003 -1.366 3.959; H -3.252 -0.927 -4.409; H 1.941 -2.747 4.423; H -3.267 2.529 -1.812; H 4.135 -0.099 1.803; H -2.375 3.444 0.525; H 4.018 1.159 -0.541; H -1.866 -2.099 -2.712; H 0.122 -2.788 2.730"}}}, "doubts": ["Some of these results are doubtful; see the notes after them."], "notes_on_the_results": {"doubts": ["Free Os(C9H5F3N3)2(CO)2 has 2 modes under 15 cm⁻¹ in size. Unless it's only a group's turning, such a mode swings too far in the harmonic model, and each may overstate the pressure two to four times."]}, "run_times": ["r²SCAN single point on a molecule, to choose its spin, in VASP (45 atoms): 88 s on 16 vCPUs (AMD EPYC).", "rev-vdW-DF2 relaxation of a crystal and its cell in VASP (180 atoms): 4,418 s on 16 vCPUs (AMD EPYC).", "rev-vdW-DF2 force constants of a crystal by finite differences in VASP, 8 runs (180 atoms): 3,566 to 5,768 s each on 16 vCPUs (AMD EPYC, Intel Xeon).", "phonons and free energies from the force constants, in Phonopy (180 atoms): 9 s on 4 vCPUs (Intel Xeon).", "single points on a crystal, up to r²SCAN+rVV10, in VASP (180 atoms): 2,071 s on 16 vCPUs (Intel Xeon).", "single points on a crystal, up to PBE0, in VASP (180 atoms): 25,445 s on 32 vCPUs (Intel Xeon).", "rev-vdW-DF2 single point on a molecule in its crystal's shape, in VASP, 2 runs (45 atoms): 247 to 393 s each on 16 vCPUs (AMD EPYC, Intel Xeon).", "a search of a molecule's shapes, with the learned potential OrbMol-v2 (45 atoms): 112 s on 8 vCPUs (AMD EPYC).", "rev-vdW-DF2 relaxation of a molecule in VASP, 2 runs (45 atoms): 3,016 to 3,259 s each on 16 vCPUs (AMD EPYC, Intel Xeon).", "rev-vdW-DF2 force constants of a molecule by finite differences in VASP, 4 runs (45 atoms): 2,923 to 3,940 s each on 16 vCPUs (Intel Xeon).", "single points on a molecule, up to r²SCAN+rVV10, in VASP (45 atoms): 774 s on 16 vCPUs (AMD EPYC).", "single points on a molecule, up to PBE0, in VASP (45 atoms): 1,122 s on 16 vCPUs (AMD EPYC)."]}